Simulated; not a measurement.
{"material": "amorphous Al₅₂Hf₂₄Zr₁₆Ti₈ oxide", "nominal_atomic_percent": {"Al": 18.98, "Hf": 8.76, "O": 63.5, "Ti": 2.92, "Zr": 5.84}, "how_its_cells_were_made": "The learned potential PET-MAD-S 1.6 cooled 6 melts of about 102 atoms (starting temperature 3500 to 4500 K) at 77 to 98 K/ps, with its pressure corrected to DFT's, to 45% of their starting temperature, and then to 300 K in a few ps. VASP, in r²SCAN+rVV10 without spin, then relaxed each glass's atoms and volume at 0 K. Springs kept the hot anions from pairing. So fast a quench leaves more disorder than a real glass has, and the composition may really crystallise or unmix.", "cell": "Number 6 of 6. One cell's values scatter about the glass's.", "atoms_in_the_cell": {"Al": 18, "Hf": 9, "O": 63, "Ti": 3, "Zr": 6}, "structure": {"method": "A learned potential's quench, last relaxed in r²SCAN+rVV10 by our DFT code.", "cubic_cell_side_angstrom": 10.513, "positions_angstrom": {"Al": [[0.3, 10.11, 2.84], [4.27, 1.76, 8.2], [3.7, 3.63, 5.7], [8.33, 0.76, 3.05], [2.7, 7.19, 9.82], [0.27, 2.91, 8.94], [0.08, 5.93, 10.03], [5.25, 10.47, 5.52], [9.3, 10.01, 0.47], [1.25, 9.29, 5.97], [1.34, 2.0, 6.07], [6.48, 7.21, 7.96], [1.66, 4.88, 7.54], [3.68, 3.64, 1.37], [4.56, 5.38, 3.5], [0.61, 2.1, 1.21], [3.95, 9.22, 0.38], [6.7, 10.46, 0.74]], "Hf": [[7.81, 2.45, 9.18], [8.25, 8.56, 5.05], [8.78, 5.27, 7.08], [5.52, 4.38, 8.7], [1.19, 5.02, 2.11], [3.34, 8.04, 3.55], [6.31, 10.13, 8.24], [9.62, 8.46, 7.95], [1.53, 10.44, 8.89]], "O": [[5.02, 4.01, 4.61], [10.08, 9.67, 9.47], [7.79, 0.57, 10.0], [9.84, 5.72, 1.1], [2.67, 6.3, 8.29], [1.48, 9.77, 4.15], [1.71, 6.88, 3.14], [4.24, 3.31, 7.36], [5.14, 1.31, 4.43], [9.23, 9.98, 3.83], [6.38, 6.2, 9.42], [7.27, 1.28, 7.42], [7.9, 7.02, 6.67], [0.41, 4.72, 4.03], [1.48, 3.04, 7.48], [9.19, 10.2, 6.66], [0.66, 4.62, 9.05], [4.29, 7.5, 10.51], [6.79, 0.92, 2.19], [5.69, 2.28, 9.14], [1.91, 3.41, 0.98], [7.48, 6.02, 1.5], [1.14, 8.73, 7.76], [7.82, 9.13, 1.01], [2.27, 7.83, 5.57], [7.01, 3.85, 0.08], [0.22, 5.55, 6.66], [2.72, 5.07, 6.06], [5.39, 4.39, 2.17], [3.65, 9.57, 2.08], [1.46, 0.95, 2.31], [9.53, 6.65, 8.85], [1.48, 0.4, 6.76], [9.47, 2.38, 7.8], [5.43, 5.8, 7.2], [3.99, 9.64, 4.67], [1.58, 6.37, 0.34], [7.45, 4.12, 7.98], [3.1, 1.04, 9.18], [10.23, 3.38, 2.18], [7.55, 8.63, 8.52], [2.71, 2.27, 5.0], [4.2, 2.11, 2.17], [9.55, 0.85, 1.7], [7.23, 8.15, 3.46], [4.39, 6.69, 4.75], [0.64, 1.5, 9.99], [4.76, 0.45, 7.14], [9.46, 7.02, 3.9], [3.06, 4.67, 2.77], [10.23, 8.22, 5.87], [7.99, 1.79, 4.47], [4.3, 4.56, 10.39], [7.89, 3.59, 2.8], [6.73, 9.63, 5.9], [5.11, 8.34, 7.66], [5.37, 10.04, 10.22], [2.44, 9.0, 9.99], [10.32, 2.18, 5.2], [4.62, 6.87, 2.41], [10.3, 8.9, 1.6], [8.59, 4.43, 5.33], [9.38, 3.29, 10.24]], "Ti": [[9.47, 3.47, 4.08], [8.73, 1.35, 6.32], [8.44, 4.29, 1.15]], "Zr": [[3.23, 0.75, 3.43], [5.57, 6.02, 0.79], [0.66, 6.56, 4.89], [5.99, 2.7, 3.26], [8.64, 7.56, 2.15], [3.86, 6.94, 6.67]]}}, "density": {"method": "The volume that VASP's r²SCAN+rVV10 gave after the learned potential's quench.", "known_error": "It was 4% from the measured density (root mean square) in 45 oxide glasses and dense films.", "g_per_cm3": 5.42}, "thermal_conductivity": {"method": "Calculated by the harmonic theory of Allen and Feldman, in r²SCAN+rVV10 without spin, by our plane-wave PAW DFT code. That relaxed the cell's atoms again at its volume, to 0.003 eV/Å, and found its force constants by perturbation theory, at 500 eV and Γ. They were interpolated to 4×4×4 wavevectors, with the long-ranged forces of the Born charges. A mode's diffusivity sums its couplings to the others by the heat flux, and we gave that sum's delta function a Gaussian's standard deviation of 1.3 meV, which is four spacings of the lower half of the modes. The modes have Bose–Einstein statistics, and the structure is frozen at every temperature. Anharmonicity, the long free paths of sound waves, any electrons' heat and a film's interfaces are left out.", "known_error": "It usually reads low, and it failed its check on films. For about 55 bulk oxide glasses at room temperature, it gave a median 0.8 of the measured value, and 0.65 to 1.1 for eight in ten. About a quarter of those were measured as diffusivities, which we multiplied by our own heat capacities. For 19 oxide and nitride films the median was 0.8 too, but that range was 0.5 to 1.6, and it predicted the changes between one laboratory's films no better than assuming none. In–Zn and In–Ga–Zn oxides read 0.45 to 0.75, and no oxide of Hf or Zr could be checked. Other temperatures are nearly unchecked, and the cold values can be much lower still, as Si₃N₄'s was at 100 K.", "at_300_k_w_per_m_k": 0.955, "along_x_y_and_z_at_300_k_w_per_m_k": [0.928, 0.933, 1.0], "by_temperature_w_per_m_k": {"100 K": 0.394, "150 K": 0.596, "200 K": 0.752, "250 K": 0.868, "300 K": 0.955, "400 K": 1.07, "500 K": 1.13, "600 K": 1.17}}, "dielectric_response": {"method": "Perturbation theory in r²SCAN+rVV10 by our DFT code, on a shifted 2×2×2 mesh, with the ions' part from the harmonic modes at Γ. One soft mode can dominate that part in a cell.", "known_error": "These weren't themselves checked against measurements. In 356 oxide cells both constants were a median 2% above those of a method in VASP, whose static constant erred by about 25% against measured oxides. That one was 1.6 to 1.8 times too high for five of nine films with much La or Zr, and only 0.4 to 0.6 of the four highest measured constants, those of Nb₂O₅, SrTa₂O₆, LaLuO₃ and a bismuth borate.", "electronic_dielectric_constant": 3.75, "static_dielectric_constant": 13.4, "mean_born_charges_e": {"Al": 2.91, "Hf": 4.77, "O": -2.2, "Ti": 4.43, "Zr": 4.95}}, "run_times": ["r²SCAN+rVV10 relaxation, perturbation theory with a field and Allen–Feldman sums in our DFT code (99 atoms): 547 s on 16 vCPUs (AMD EPYC)."]}